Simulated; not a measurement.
{"fragment": "SiF3", "formula": "SiF3", "face": "Ir(111)", "about": "Part of a network of reactions for the thermal atomic layer deposition of Ir on itself. The slab was cut from the crystal at rev-vdW-DF2's lattice (a = 3.859 Å), and is 11.1 Å thick, with its lowest 67% of atoms held. In rev-vdW-DF2's tests of this slab with Cl, CO and an adatom, a finer k-mesh than the energies' moved an energy of adsorption by up to 0.02 eV (1.0%), a wider cell (where the site was the same) by 0.05 eV (2.3%), and more held layers by 0.06 eV (2.9%), where the percentages are of those energies' mean size.", "method": "Plane-wave PAW DFT. rev-vdW-DF2 made the structures and vibrations, from starts that learned potentials proposed, and r²SCAN+rVV10, optB88-vdW and RPBE are single points on those structures. optB88-vdW is close kin to rev-vdW-DF2, so their agreement shows little, and RPBE has no dispersion, so it binds large fragments too weakly. A star marks what is adsorbed. Each fragment is alone in its cell on a clean face, where a film that grows is crowded and rough. Energies are electronic, with no zero-point energy unless they say so. The slab is Ir96, with its lowest 64 atoms held, in a cell of 1.03 nm² by 27.5 Å, with a dipole correction. Its k-mesh is 2×2 shifted for structures and 3×3 shifted for energies, which are extrapolated from a Gaussian smearing of 0.2 eV. Each energy had a search for lower electronic states. rev-vdW-DF2's also tested for a magnet, and the other methods have spin only where it found one. Free molecules and solids were relaxed in rev-vdW-DF2 too, in cells and meshes of their own, and each method has one cutoff for them and the slab. Atoms count as bonded within 1.22 times the sum of their covalent radii plus 0.1 Å, and hollows of different stacking aren't told apart. Wavenumbers are with the slab held still, so by the reduced mass the stretch of a bond to one of its atoms is too low, by up to about half where that atom is much the lighter.", "search": "The learned potential PET-MAD relaxed 112 starts, which were made by docking it at random sites. It then tried 64 changes to the lowest. Another learned potential relaxed 144 more starts. DFT relaxed 5 of the proposed structures.", "known_errors": ["Against 9 binding energies of H, O and small molecules on Ru, Rh and Ir, derived from measurements, the mean absolute error was 0.33 eV (29% of the mean size) in rev-vdW-DF2, 0.49 (43%) in r²SCAN+rVV10, 0.33 (29%) in optB88-vdW and 0.29 (25%) in RPBE. In rev-vdW-DF2, all of them were too strong. RPBE's error is mostly that of NH₃ and two alkanes, which it binds too weakly or not at all. In rev-vdW-DF2, 7 differences between them of over 0.2 eV (0.61 on average) were 25% off, and 100% had the right sign. So rev-vdW-DF2 missed our pass mark (0.2 eV and 25%, with differences under 50% off and 85% right in sign). Trends between faces are barely tested. No measured case had a halogen, a precursor or a large ligand, or was on Mo or a compound.", "A random 75 early fragments were searched again, about three times as hard and from another seed. In rev-vdW-DF2 that found a state over 0.1 eV lower (3% of a mean formation energy) in 6 of them, by at most 0.8 eV. The larger ones among them had had about 50 to 65 starts on PET-MAD, where later ones have 112."], "formation_energy_eV": {"reaction": "3 HF(g) + SiH4(g) → SiF3* + 3.5 H2(g)", "rev-vdW-DF2": -5.14, "r²SCAN+rVV10": -5.64, "optB88-vdW": -5.33, "RPBE": -4.23, "range": "1.41 eV, 28% of their mean size (0.50 eV without RPBE)", "signs": "agree"}, "in_rev-vdW-DF2": {"bonded": "Si to 1 Ir", "bonds_to_the_slab_Å": {"Si2–Ir(s)": [2.33]}, "own_bonds_Å": {"F1–Si2": 1.6, "Si2–F3": 1.6, "Si2–F4": 1.6}, "bader_charge_e": 0.31, "bader_charges_e": {"F1": -0.85, "Si2": 2.87, "F3": -0.85, "F4": -0.85}, "work_function_eV": {"clean": 5.75, "with_it": 6.37}, "d_band_centre_of_the_bonded_atoms_when_clean_eV": -2.13, "largest_move_of_a_slab_atom_Å": 0.11, "wavenumbers_cm-1": "19 29 30 164 164 188 300 300 436 776 868 869", "structure_Å": "F1 0.00 0.00 3.09; Si2 1.47 -0.01 2.44; F3 2.19 -1.29 3.08; F4 2.21 1.26 3.08; Ir(s) 1.45 0.00 0.11"}, "run_times": ["a search for a fragment's poses with the learned potential PET-MAD (100 atoms): 516 s on 16 vCPUs (Intel Xeon).", "relaxations with a learned potential, and not DFT (100 atoms): 13 s on one shared H100.", "rev-vdW-DF2 relaxation of a slab, 6 runs (96 to 100 atoms): 58 to 371 s each on 16 vCPUs (AMD EPYC, Intel Xeon).", "rev-vdW-DF2 single point on a slab, with a search for lower electronic states, 3 runs (96 to 100 atoms): 30 to 484 s each on 16 vCPUs (AMD EPYC).", "r²SCAN+rVV10 single point on a slab, with a search for lower electronic states, 2 runs (96 to 100 atoms): 206 to 721 s each on 16 vCPUs (AMD EPYC, Intel Xeon).", "optB88-vdW single point on a slab, with a search for lower electronic states, 2 runs (96 to 100 atoms): 52 to 75 s each on 16 vCPUs (AMD EPYC).", "RPBE single point on a slab, with a search for lower electronic states, 2 runs (96 to 100 atoms): 39 to 173 s each on 16 vCPUs (AMD EPYC, Intel Xeon).", "rev-vdW-DF2 force constants of an adsorbate by finite differences in the DFT code (100 atoms): 1,941 s on 16 vCPUs (Intel Xeon)."]}